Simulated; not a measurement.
{"material": "amorphous SiO₂/largely crystalline HfO₂ with an oxide layer of 75% Zr and 25% Pm", "family": "dipole layers between amorphous silica and largely crystalline hafnia", "design": {"dopant": "Zr", "codopant": "Pm", "share": 25}, "added_cations_1e14_per_cm2": {"Pm": 1.81, "Zr": 5.44}, "method": "Learned potentials made this structure. NEP89 quenched the two films, and PET-MAD relaxed them, and then, with every mass set to 25 u, melted the middle of the stack at 5000 K, held it at 3200 K for 4.5 ps, cooled it to 1400 K in 9 ps and then to 100 K, and relaxed it. r²SCAN in our DFT code at 500 eV (PAW, Γ point, dipole correction) then relaxed it for up to 12 steps, towards 0.12 eV/Å. Atoms tagged 0 stayed where the potentials put them, and those tagged 2 moved as one body. The undoped stacks' and crystalline oxides' values were calculated beforehand in our DFT code, with the same PAW files. A threshold shift is the vacuum step of a blank, which is the same stack with a layer of HfO₂, less this stack's. The learned potential is poor for open 4f shells, so it melted La in place of Pm, and only the DFT relaxation tells the two apart. There Pm is trivalent, with its 4f electrons held in the core, so their levels are left out of the gap.", "check_against_measurements": "This method missed its check: for six elements, differences between mean shifts were 0.32 V off, where 0.25 was allowed and predicting no change gives 0.44. That supports a large change's direction, and not its size. The other quantities are unchecked. No measured shift was compared for Pm. No measured shift was compared for Zr.", "limits": "There is no silicon channel, gate metal or fixed charge, and the layer was put at the interface by hand. The potentials have no explicit long-range electrostatics. PET-MAD's energies favour large dipoles more than r²SCAN's do, so it probably exaggerates differences between layers. The slab's free faces can set its gap. The melt's height is fixed by an assumed volume for each oxide, which the added thickness mostly repeats.", "note": "This is one small glass. Its step scatters from glass to glass by 0.6 to 1.2 V, depending on the layer, so only the mean of many is a prediction. A state's shares are as our DFT code divides it among the atoms, and another division would give other shares.", "caution": "Some of these results are doubtful; see the notes after them.", "zero_of_the_shifts": "The blank only adds HfO₂ to HfO₂, which should shift nothing, yet its vacuum step lies 0.26 ± 0.05 V from that of the stack with no layer, for an unknown cause. So the zero of these shifts is unsure by about that much, and those from the blank were mostly more negative than the measured ones. This layer's mean shift is negative from the blank and positive from the stack with no layer, so the calculation doesn't show which way it moves a threshold.", "threshold_shift_of_all_cells_V": {"mean": -0.224, "standard_error": 0.069, "cells": 126, "mean_from_the_stack_with_no_layer": 0.037}, "r2SCAN": {"vacuum_step_hafnia_less_silica_eV": -1.564, "slab_gap_eV": 4.261, "highest_filled_state_shares": {"O": 0.94, "Si": 0.01, "Hf": 0.01, "Zr": 0.02, "Pm": 0.01}, "lowest_empty_state_shares": {"O": 0.36, "Si": 0.0, "Hf": 0.44, "Zr": 0.18, "Pm": 0.01}, "threshold_shift_V": 0.419, "largest_force_left_eV_per_angstrom": 0.088, "dopants": {"Pm": {"effective_coordination_number": 5.82, "oxygen_bond_angstrom": 2.409, "share_of_its_oxygens_on_Si": 0.38, "share_of_its_oxygens_on_Hf": 0.38}, "Zr": {"effective_coordination_number": 5.73, "oxygen_bond_angstrom": 2.105, "share_of_its_oxygens_on_Si": 0.39, "share_of_its_oxygens_on_Hf": 0.54}}, "Si_O_Si_bridges": 43, "oxygens_on_one_Si": 10, "O_O_bonds": 0}, "structure_from_the_learned_potentials": {"cell_angstrom": [10.5, 10.5, 29.0], "elements": "O O O O O O O O O Si O O Si Si O Si Si Si O O O O O O O Si O O O O O Si O O O O O O O O O O Si Si Si O Si O O O Si O O O Si Si O O Si Si Si O Si O Si Si O O Si O Si Si O Hf O O Hf Hf Hf O O Hf Hf O O O O Hf O O O O Hf Hf Hf Hf Hf O O O O Hf Hf O O O Hf O Hf O O O Hf Hf O O Hf O O Hf O Hf O O O Hf Hf O O O O O O Hf O O O O O O O O O O O O Zr O O Pm O O O Zr Zr O Zr Zr O O O Pm O O Zr O O", "tags": "01101110110101000101001000100111001000011100110111111101000100000100111121112212122111121122111111222112222212221121222222121221111122122212111111111111111111111111111", "positions_angstrom": [[2.528, 2.356, 7.666], [2.552, 7.734, 10.913], [9.069, 9.949, 10.741], [9.384, 2.866, 5.393], [0.832, 0.428, 12.128], [2.287, 2.541, 12.044], [1.696, 7.84, 13.426], [5.701, 1.542, 8.051], [4.582, 2.107, 10.468], [2.368, 8.497, 9.501], [9.777, 0.232, 5.663], [0.629, 6.132, 11.547], [1.121, 2.605, 8.44], [8.364, 10.032, 12.191], [4.651, 5.591, 5.123], [5.046, 5.304, 8.278], [5.757, 1.38, 6.438], [9.993, 9.253, 9.581], [10.267, 6.33, 7.479], [9.851, 2.574, 11.527], [6.161, 8.542, 7.781], [0.676, 4.146, 8.283], [7.04, 9.168, 12.636], [8.3, 8.687, 6.111], [2.06, 7.514, 8.264], [2.782, 2.344, 6.047], [5.919, 6.7, 12.513], [6.246, 7.569, 5.338], [6.214, 5.723, 7.246], [9.802, 7.687, 9.871], [1.109, 9.534, 9.637], [9.707, 6.381, 10.822], [2.756, 3.814, 5.359], [6.211, 10.37, 5.964], [7.291, 2.386, 10.186], [10.495, 1.789, 7.598], [9.468, 9.701, 8.117], [2.093, 6.323, 5.954], [4.251, 1.66, 5.825], [3.821, 9.116, 9.089], [1.203, 1.949, 9.878], [5.922, 8.54, 10.483], [6.706, 8.83, 6.284], [8.045, 3.649, 5.98], [4.296, 10.242, 13.738], [4.627, 3.565, 12.762], [3.29, 5.213, 5.942], [5.55, 10.351, 14.775], [9.255, 9.539, 13.471], [4.796, 6.649, 9.137], [3.923, 2.371, 11.94], [5.576, 4.044, 9.113], [8.595, 6.488, 11.943], [1.273, 6.96, 17.659], [1.117, 7.121, 6.993], [8.193, 2.487, 11.575], [1.428, 1.684, 5.398], [7.371, 4.934, 5.151], [9.78, 4.975, 8.245], [0.872, 1.884, 11.446], [6.162, 5.963, 5.64], [6.855, 2.518, 6.003], [9.676, 9.382, 6.546], [8.59, 4.231, 7.419], [10.389, 1.69, 5.967], [5.203, 8.227, 9.068], [3.717, 4.89, 7.472], [0.492, 8.458, 6.301], [5.784, 8.211, 12.073], [9.307, 5.2, 9.769], [5.809, 2.475, 9.432], [1.971, 6.833, 12.138], [3.553, 9.125, 23.877], [7.033, 4.045, 18.343], [0.578, 2.802, 16.414], [6.447, 8.504, 16.78], [1.804, 2.724, 23.446], [1.805, 7.974, 23.444], [2.107, 1.631, 15.881], [7.056, 6.684, 23.813], [7.002, 5.4, 20.206], [3.553, 5.31, 22.346], [5.304, 7.973, 23.445], [3.582, 0.549, 20.081], [0.64, 8.591, 15.611], [7.562, 3.59, 12.59], [6.868, 7.899, 19.572], [0.058, 0.06, 22.346], [0.241, 2.513, 19.372], [5.934, 4.808, 14.895], [0.052, 3.875, 23.87], [5.303, 9.44, 22.057], [1.499, 0.962, 19.42], [5.551, 1.466, 19.684], [5.293, 6.581, 19.716], [0.186, 8.933, 17.546], [5.89, 6.641, 16.023], [9.241, 8.391, 18.838], [0.055, 6.686, 23.813], [3.555, 1.435, 23.819], [1.805, 4.189, 22.055], [7.408, 9.463, 18.366], [3.712, 9.651, 18.243], [8.806, 9.444, 22.053], [1.806, 1.462, 21.865], [8.807, 6.715, 21.859], [8.804, 2.722, 23.439], [0.055, 9.127, 23.871], [9.004, 1.649, 19.841], [7.051, 3.873, 23.866], [5.301, 1.461, 21.859], [7.055, 1.434, 23.81], [8.69, 6.674, 19.719], [1.952, 6.998, 19.664], [5.304, 6.712, 21.861], [8.358, 0.804, 18.166], [5.302, 2.723, 23.44], [8.804, 4.192, 22.052], [8.81, 1.464, 21.857], [0.054, 5.309, 22.344], [1.807, 6.711, 21.861], [7.054, 0.057, 22.344], [10.404, 0.137, 20.3], [3.554, 3.876, 23.872], [2.833, 0.965, 17.635], [7.053, 5.309, 22.344], [3.554, 0.058, 22.35], [0.139, 6.078, 20.112], [5.559, 10.469, 18.292], [8.291, 3.162, 16.994], [3.438, 5.647, 20.127], [8.952, 5.128, 14.669], [1.807, 9.438, 22.053], [8.806, 7.976, 23.441], [7.15, 0.196, 20.244], [3.554, 6.684, 23.816], [0.054, 1.434, 23.816], [5.302, 4.19, 22.05], [1.707, 9.15, 19.03], [7.055, 9.125, 23.87], [7.353, 2.81, 19.895], [0.416, 0.402, 17.616], [7.303, 7.305, 14.737], [3.928, 8.023, 19.438], [8.816, 9.505, 16.556], [7.85, 1.07, 12.346], [9.382, 1.408, 16.459], [5.378, 2.893, 18.339], [2.937, 5.675, 12.649], [6.204, 2.368, 14.396], [8.54, 5.572, 18.097], [3.397, 8.586, 16.672], [4.493, 1.09, 12.821], [7.56, 5.604, 13.377], [7.451, 9.365, 15.054], [4.172, 6.682, 15.088], [2.242, 7.313, 15.626], [0.805, 9.779, 13.776], [0.406, 0.803, 14.978], [1.952, 5.366, 15.319], [7.904, 0.978, 15.137], [10.18, 4.91, 16.466], [2.823, 10.423, 14.437], [3.459, 2.886, 15.15], [3.704, 4.78, 14.244], [4.48, 8.941, 12.785], [5.706, 5.74, 17.852]]}, "structure_after_r2SCAN": {"cell_angstrom": [10.5, 10.5, 29.0], "elements": "O O O O O O O O O Si O O Si Si O Si Si Si O O O O O O O Si O O O O O Si O O O O O O O O O O Si Si Si O Si O O O Si O O O Si Si O O Si Si Si O Si O Si Si O O Si O Si Si O Hf O O Hf Hf Hf O O Hf Hf O O O O Hf O O O O Hf Hf Hf Hf Hf O O O O Hf Hf O O O Hf O Hf O O O Hf Hf O O Hf O O Hf O Hf O O O Hf Hf O O O O O O Hf O O O O O O O O O O O O Zr O O Pm O O O Zr Zr O Zr Zr O O O Pm O O Zr O O", "tags": "01101110110101000101001000100111001000011100110111111101000100000100111121112212122111121122111111222112222212221121222222121221111122122212111111111111111111111111111", "positions_angstrom": [[2.528, 2.356, 7.666], [2.568, 7.792, 10.876], [9.105, 9.992, 10.696], [9.384, 2.866, 5.393], [0.878, 0.444, 12.04], [2.305, 2.591, 12.034], [1.731, 7.857, 13.36], [5.701, 1.542, 8.051], [4.566, 2.126, 10.404], [2.386, 8.537, 9.459], [9.777, 0.232, 5.663], [0.674, 6.125, 11.509], [1.121, 2.605, 8.44], [8.385, 10.069, 12.129], [4.651, 5.591, 5.123], [5.046, 5.304, 8.278], [5.757, 1.38, 6.438], [10.044, 9.285, 9.56], [10.267, 6.33, 7.479], [9.866, 2.596, 11.515], [6.161, 8.542, 7.781], [0.676, 4.146, 8.283], [7.073, 9.199, 12.576], [8.3, 8.687, 6.111], [2.06, 7.514, 8.264], [2.782, 2.344, 6.047], [5.956, 6.72, 12.474], [6.246, 7.569, 5.338], [6.214, 5.723, 7.246], [9.9, 7.722, 9.864], [1.15, 9.602, 9.573], [9.755, 6.411, 10.793], [2.756, 3.814, 5.359], [6.211, 10.37, 5.964], [7.307, 2.418, 10.155], [10.495, 1.789, 7.598], [9.468, 9.701, 8.117], [2.093, 6.323, 5.954], [4.251, 1.66, 5.825], [3.838, 9.141, 9.037], [1.227, 1.972, 9.873], [5.934, 8.559, 10.449], [6.706, 8.83, 6.284], [8.045, 3.649, 5.98], [4.344, 10.298, 13.658], [4.687, 3.616, 12.657], [3.29, 5.213, 5.942], [5.598, 10.461, 14.677], [9.286, 9.606, 13.41], [4.788, 6.652, 9.133], [3.939, 2.422, 11.877], [5.595, 4.058, 9.109], [8.636, 6.572, 11.897], [1.365, 7.072, 17.509], [1.117, 7.121, 6.993], [8.209, 2.513, 11.544], [1.428, 1.684, 5.398], [7.371, 4.934, 5.151], [9.78, 4.975, 8.245], [0.894, 1.925, 11.43], [6.162, 5.963, 5.64], [6.855, 2.518, 6.003], [9.676, 9.382, 6.546], [8.59, 4.231, 7.419], [10.389, 1.69, 5.967], [5.2, 8.227, 9.052], [3.717, 4.89, 7.472], [0.492, 8.458, 6.301], [5.817, 8.23, 12.035], [9.313, 5.228, 9.763], [5.82, 2.489, 9.41], [2.011, 6.851, 12.076], [3.71, 9.298, 23.685], [7.206, 4.209, 18.181], [0.685, 2.922, 16.198], [6.514, 8.61, 16.654], [1.961, 2.897, 23.254], [1.961, 8.146, 23.252], [2.177, 1.703, 15.723], [7.212, 6.857, 23.621], [7.173, 5.552, 20.016], [3.71, 5.482, 22.154], [5.461, 8.145, 23.253], [3.742, 0.702, 19.903], [0.731, 8.697, 15.505], [7.593, 3.598, 12.583], [7.012, 8.045, 19.409], [0.214, 0.232, 22.154], [0.421, 2.684, 19.2], [6.025, 4.847, 14.812], [0.208, 4.048, 23.678], [5.46, 9.612, 21.865], [1.668, 1.129, 19.242], [5.705, 1.63, 19.487], [5.449, 6.735, 19.544], [0.308, 9.085, 17.42], [5.97, 6.737, 15.887], [9.378, 8.58, 18.728], [0.212, 6.858, 23.621], [3.712, 1.608, 23.627], [1.961, 4.361, 21.863], [7.529, 9.611, 18.216], [3.863, 9.784, 18.046], [8.963, 9.616, 21.861], [1.963, 1.635, 21.673], [8.964, 6.887, 21.666], [8.961, 2.895, 23.247], [0.212, 9.299, 23.678], [9.177, 1.821, 19.649], [7.208, 4.046, 23.674], [5.458, 1.633, 21.667], [7.212, 1.606, 23.618], [8.85, 6.835, 19.527], [2.106, 7.149, 19.497], [5.461, 6.884, 21.669], [8.513, 0.94, 18.006], [5.459, 2.896, 23.248], [8.96, 4.364, 21.859], [8.966, 1.636, 21.665], [0.21, 5.481, 22.152], [1.963, 6.883, 21.669], [7.211, 0.23, 22.152], [10.56, 0.308, 20.1], [3.711, 4.049, 23.68], [2.969, 1.087, 17.465], [7.21, 5.481, 22.152], [3.711, 0.231, 22.158], [0.292, 6.22, 19.95], [5.698, 10.638, 18.102], [8.518, 3.319, 16.903], [3.588, 5.798, 19.946], [9.08, 5.262, 14.572], [1.964, 9.61, 21.861], [8.962, 8.148, 23.249], [7.292, 0.353, 20.056], [3.711, 6.856, 23.624], [0.211, 1.607, 23.624], [5.458, 4.362, 21.858], [1.861, 9.289, 18.862], [7.211, 9.297, 23.678], [7.511, 2.968, 19.718], [0.56, 0.551, 17.424], [7.376, 7.395, 14.628], [4.088, 8.168, 19.248], [8.907, 9.612, 16.421], [7.84, 1.093, 12.286], [9.472, 1.54, 16.273], [5.56, 3.044, 18.128], [3.004, 5.706, 12.558], [6.174, 2.405, 14.24], [8.716, 5.758, 17.89], [3.487, 8.703, 16.502], [4.539, 1.144, 12.739], [7.636, 5.642, 13.331], [7.51, 9.469, 14.956], [4.236, 6.732, 14.996], [2.315, 7.38, 15.519], [0.846, 9.813, 13.685], [0.464, 0.891, 14.814], [2.031, 5.421, 15.236], [7.918, 1.116, 15.047], [10.313, 4.984, 16.332], [2.867, 10.479, 14.336], [3.592, 2.915, 15.018], [3.792, 4.838, 14.154], [4.519, 8.968, 12.75], [5.851, 5.865, 17.711]]}, "notes_on_the_results": {"known_limit": "Where our DFT code holds a lanthanide's 4f shell in the core, it uses pslibrary's PAW files with an added f projector. That projector was set by agreement with VASP, so a repeat in VASP isn't wholly independent. "}, "run_times": ["melt and quench of 2 cells with the learned potential PET-MAD, 64 runs (167 atoms): 2,367 to 5,759 s each on 4 vCPUs (AMD EPYC, Intel Xeon).", "r²SCAN relaxation in our DFT code, 127 runs (167 atoms): 127 to 958 s each on 16 vCPUs (AMD EPYC, Intel Xeon).", "HSE06 single point in our DFT code, 4 runs (167 atoms): 510 to 1,216 s each on 16 vCPUs (AMD EPYC, Intel Xeon)."]}